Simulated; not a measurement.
{"formula": "HgSnSe", "space_group": "Cmme", "property": "surface energy and work function", "of": {"face": "(1 1 0)", "termination": "half a plane of SnSe, with Hg at 1.05 Å beneath it as cut"}, "method": {"name": "r²SCAN+rVV10 on a slab", "program": "dft", "known_error": "In our r²SCAN tests, work functions were 0.2 eV too low on average and up to 0.7 (37 faces of 16 crystals), and five elements' mean surface energies within 21% of measurement; compounds' are untested."}, "notes": ["The surface stress is rough: in our test on one face of a metal, it went from 0.8 to 1.9 N/m with the mesh and the thickness.", "The cut leaves half of one plane on each side, and a face that ends in a whole plane can have very different values.", "The cut breaks 10.6 Sn–Se (2.96 to 3.01 Å), 5.3 Hg–Hg (2.96 to 3.01 Å) and 2.6 Hg–Sn (3.36 Å) bonds per nm², for the two new faces together.", "The slab is bare and stoichiometric. A learned potential (PET-OMat) chose its cut and starting positions, from which r²SCAN+rVV10 relaxed it, with its middle held. A reconstruction may have been missed, and no other thickness was tried.", "The values leave out spin–orbit coupling."], "caution": "Some of these results are doubtful; see the notes after them.", "structure": {"cell": {"a": 5.913, "b": 6.014, "c": 8.958}, "sites": [["Hg", "4c", 0, 0, 0], ["Sn", "4g", 0, 0.25, 0.3358], ["Se", "4g", 0, 0.25, 0.6445]], "relaxed_in": "r²SCAN+rVV10", "starting_structure": "a calculated one from the Alexandria database", "slab": {"atoms": 48, "thickness_A": 16.9, "surface_cell": {"a": 8.43, "b": 8.96, "gamma": 90.0}}}, "values": {"surface_energy_J_per_m2": 0.44, "work_function_eV": 4.24, "tensile_surface_stress_averaged_over_directions_N_per_m": 0.3, "outer_atoms_move_out_from_slab_middle_A": {"Sn": -0.18, "Se": -0.08}}, "ground_state": {"method": "r²SCAN+rVV10", "program": "dft", "energy_above_hull_meV_per_atom": 43, "magnetic_order": "none"}, "notes_on_the_results": {"notes": ["Relaxed in a learned potential, the crystal itself gains a little by distorting, which may have lowered this surface energy by up to 0.02 J/m².", "Another cut of this face, which the learned potential puts about as low or lower, wasn't calculated to the end or failed a check.", "The remaining notes are on the crystal's structure and ground state.", "The crystal's relaxation began in space group C2/m with 6 atoms in the primitive cell, and ended within 0.03 Å of the higher symmetry of space group Cmme."]}, "run_times": {"this_property": ["The learned potential PET-OMat, first guess at the structure, which DFT may not use (6 atoms): 15 s on 4 vCPUs (AMD EPYC).", "The learned potential PET-OMat, screening and relaxations of candidate slabs, 4 runs (at most 112 atoms): from 66 s (1 face) to 4.9 min (13 faces) on 16 vCPUs, summing to 9.2 min.", "r²SCAN+rVV10 relaxation in a fixed cell, 6 runs (cell with vacuum): from 1.8 min (30 atoms, 35 k-points, 7 steps) to 6.1 min (48 atoms, 27 k-points, 13 steps) on 16 vCPUs (AMD EPYC), summing to 23 min.", "r²SCAN+rVV10 single point, 11 runs: from 27 s (6 atoms, 1,326 k-points) to 3.8 min (48 atoms, 49 k-points, cell with vacuum) on 16 vCPUs (AMD EPYC), summing to 17 min.", "Together these used 13 vCPU-hours.", "These runs were for 6 cuts of its faces together."]}}